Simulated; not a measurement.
{"formula": "RbZnBe3F9", "space_group": "P-6c2", "property": "point defect", "of": {"defect": "Zn on Be's site"}, "method": {"name": "r²SCAN supercell at one k-point, searched from several starting structures in PBEsol, corrected for its size, and set against HSE06's band edges", "program": "VASP 6.6.1, with our DFT code for the band edges and the permittivity, and pydefect 0.10.1 for the correction"}, "notes": ["Charges from +2 to −2 were calculated, in a supercell of 84 atoms whose images lie 9.7 Å apart. There, at one mean-value k-point, away from Γ, VASP relaxed 20 defect structures with PBEsol, and then, with r²SCAN, the best at each charge that the defect held. A relaxation stops, often at its first step in the second functional, once it is predicted to gain under 4 meV more in the first or 8 meV in the second, and that gain is counted. One that runs out of steps may have up to 50 meV left. The size correction (after Kumagai and Oba) uses a static permittivity of 4.3 to 5.1 by axis.", "An electron that might trap itself beside it wasn't sought. Only the nearest neighbours are listed, so longer bonds may be left out.", "The remaining notes are on the crystal's structure and ground state.", "The gap of a halide in r²SCAN is typically 25 to 35% too narrow, by our tests."], "caution": "Some of these results are doubtful; see the notes after them.", "values": {"stable_charges": null, "transition_levels": null, "formation_energy_with_fermi_level_at_valence_band_top_eV": null, "formation_energy_with_fermi_level_in_mid_gap_eV": null}, "structure": {"cell": {"a": 6.675, "c": 9.674}, "sites": [["Rb", "2a", 0, 0, 0], ["Zn", "2c", "1/3", "2/3", 0], ["Be", "6k", 0.4561, 0.0559, 0.25], ["F", "6k", 0.4249, 0.2766, 0.25], ["F", "12l", 0.0817, 0.4213, 0.1192]], "relaxed_in": "r²SCAN", "starting_structure": "a calculated one from the Materials Project"}, "ground_state": {"method": "r²SCAN", "program": "our DFT code", "energy_above_hull_meV_per_atom": 0, "magnetic_order": "none"}, "notes_on_the_results": {"notes": ["The band edges are HSE06's, by our DFT code, 8.8 eV apart. Aligned by the mean electrostatic potential, HSE06's valence-band top lies 1.43 eV below r²SCAN's, and its conduction-band bottom 0.39 eV above r²SCAN's, whose gap is 6.98 eV with the supercell's settings. Unless it is said below, a deep level stays put while those edges move, so its depth changes by that edge's shift.", "The defect's levels aren't settled, since at a charge of +2 a run didn't finish or didn't settle.", "The study goes on without counting those runs of the defect, so none of the numbers below is settled. As the Fermi level rises through the gap, the defect's charge goes from +1 to 0, then −2. (+1/0) lies 1.86 eV above the valence-band top and 6.95 eV below the conduction-band bottom: its hole traps itself on a single Zn (one with 6 F neighbours). That comes from the closed shell's own orbital, counted from the band edge, which avoids the self-interaction that spreads such a carrier. This level moves with that edge, so HSE06's shift is no part of its depth. This study doesn't try the perfect crystal, which may trap a hole as deeply by itself. (0/−2) lies 7.40 eV above the valence-band top and 1.40 eV below the conduction-band bottom. It takes more than one electron at once (negative U), and there the charge −1 lies 0.53 eV higher.", "At a charge of 0, it has 4 F at 1.86 to 1.97 Å, where Be had 4 F at 1.53 to 1.59 Å, and lies 0.3 Å off the site. At a charge of −2, it has 3 F at 1.97 to 2.03 Å and 1 Zn at 2.28 Å, where Be had 4 F at 1.53 to 1.59 Å (of which 1 F is now 2.82 Å away), and lies 1.0 Å off the site, and one F atom has moved 2.6 Å off its site. At a charge of +1 the defect has the trapped hole. 63% of its orbital is on one Zn, with 32% in all on four F nearby. The Zn's 6 bonds to F, of 1.95 to 2.06 Å, shorten by between 0.03 and 0.17 Å.", "Formation energy, not settled: 0.86 eV with the Fermi level in mid-gap (−0.99 eV at the valence-band top and −1.94 eV at the conduction-band bottom), under the conditions of growth that favour the defect most, with chemical potentials, counted from the elements at 0 K, of 0.00 eV for Zn and −2.80 eV for Be, in equilibrium with solid Rb₂Zn₂Be₃F₁₂ from the Materials Project and solid ZnF₂ from the Materials Project. Under the conditions that favour it least, it costs 0.23 eV more. Where the energy is below zero, the defect would form until it had moved the Fermi level.", "At a charge of +1 the defect can capture an electron from the conduction-band bottom, which frees 6.95 eV. Its luminescence isn't settled, since its levels aren't, so these numbers are only for information. The atoms then move, by 3.7 amu^½ Å in mass-weighted distance, and give 1.67 eV to phonons, so the emission peaks at 5.28 eV. Of that relaxation, 0.55 eV is the correction for the cell's size, mostly for the ions' polarisation beyond it. The motion and its forces are only those within the cell. By the forces that set off that motion, the phonons' mean energy is 80 meV, and so the Huang–Rhys factor is 21. That makes the band 0.86 eV wide at half its height in the cold, and 0.90 eV at 300 K. The two states' parabolas cross 4.2 eV up, which is the classical barrier to capture without light. Any error in HSE06's gap passes into these energies.", "At a charge of +2 at least one starting structure didn't settle, or rearranged the whole cell, and is left out."], "on_the_method": {"known_error": "This sort of defect wasn't checked systematically, but donors' levels deeper than 0.1 eV were 0.4 eV from measured ones on average, and anion vacancies' 0.6 eV; formation energies were 0.5 eV off for Schottky and Frenkel pairs, nearly all in halides, and a like calculation of neutral oxygen vacancies was 0.8 eV off."}}, "run_times": {"this_property": ["Our DFT code, r²SCAN single point (28 atoms, 48 k-points): 18 s on 4 vCPUs (Intel Xeon).", "Our DFT code, HSE06 single point with band energies (28 atoms, 18 k-points, bands at 1 k-point): 59 s on 16 vCPUs (Intel Xeon).", "Our DFT code, r²SCAN single point with band energies (28 atoms, 75 k-points, bands at 4 k-points): 26 s on 4 vCPUs (Intel Xeon).", "Our DFT code, r²SCAN DFPT Γ-point phonons, permittivity and Born charges with their ground state (28 atoms, 48 k-points, further k-points of its own for the field's response): 1.8 min on 16 vCPUs (Intel Xeon).", "pydefect, finite-size charge corrections, 31 runs: 2 to 5 s each on 4 vCPUs, summing to 99 s.", "Its runs, timed or not, include those on the perfect crystal, and any on an element, but not those behind its hull of competing phases."]}}